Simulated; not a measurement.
{"formula": "LiBa2ReN4", "space_group": "P2_1/m", "property": "electric field gradients and quadrupole couplings", "method": {"name": "r²SCAN", "program": "dft", "known_error": "In our tests on 74 crystals, 83 quadrupole couplings of various elements lay typically 10% from the measured ones, and within 25% four times in five, though small ones can be far off."}, "notes": ["The gradients are for atoms at rest. Vzz is the tensor's principal value of largest size. A coupling is the size of eQVzz/h, for the isotope's tabulated quadrupole moment Q (Stone, IAEA, INDC(NDS)-0833, 2021). A site's number counts its element's sites in the structure's order. The gradients are calculated with harder PAW data than usual, which can change the gradients at elements other than Re by about a tenth.", "Spin–orbit coupling is left out, which can move the gradients at and beside Re. In our tests it moved some heavy elements' by next to nothing, and Bi's in Bi₂Se₃ by over half.", "The remaining notes are on the crystal's structure and ground state.", "The gap in r²SCAN is typically 20 to 30% too narrow, by our tests."], "structure": {"cell": {"a": 6.54, "b": 6.002, "c": 7.485, "beta": 109.71}, "sites": [["Li", "2e", 0.15, 0.25, 0.3644], ["Ba", "2e", 0.6912, 0.25, 0.4217], ["Ba", "2e", 0.7647, 0.25, 0.946], ["Re", "2e", 0.2073, 0.25, 0.7861], ["N", "2e", 0.3727, 0.25, 0.0337], ["N", "2e", 0.3793, 0.25, 0.6343], ["N", "4f", 0.032, 0.0077, 0.7347]], "relaxed_in": "r²SCAN", "starting_structure": "a calculated one from the Materials Project"}, "values": {"sites": {"Li": {"Vzz_1e21_V_per_m2": 0.35, "asymmetry": 0.1, "isotope": "7Li", "quadrupole_coupling_size_MHz": 0.337, "highest_NQR_line_MHz": 0.169}, "Ba1": {"Vzz_1e21_V_per_m2": 4.75, "asymmetry": 0.44, "isotope": "137Ba", "quadrupole_coupling_size_MHz": 27.1, "highest_NQR_line_MHz": 14.0}, "Ba2": {"Vzz_1e21_V_per_m2": -7.56, "asymmetry": 0.28, "isotope": "137Ba", "quadrupole_coupling_size_MHz": 43.1, "highest_NQR_line_MHz": 21.8}, "Re": {"Vzz_1e21_V_per_m2": 3.25, "asymmetry": 0.59, "Vzz_axis": "along b", "isotope": "187Re", "quadrupole_coupling_size_MHz": 152, "highest_NQR_line_MHz": 43.1}, "N1": {"Vzz_1e21_V_per_m2": -1.54, "asymmetry": 0.41, "isotope": "14N", "quadrupole_coupling_size_MHz": 0.759, "highest_NQR_line_MHz": 0.647}, "N2": {"Vzz_1e21_V_per_m2": 0.89, "asymmetry": 0.64, "isotope": "14N", "quadrupole_coupling_size_MHz": 0.439, "highest_NQR_line_MHz": 0.399}, "N3": {"Vzz_1e21_V_per_m2": 1.57, "asymmetry": 0.68, "isotope": "14N", "quadrupole_coupling_size_MHz": 0.774, "highest_NQR_line_MHz": 0.712}}}, "ground_state": {"method": "r²SCAN", "program": "dft", "energy_above_hull_meV_per_atom": 0, "magnetic_order": "none"}, "notes_on_the_results": {"notes": ["By Löwdin's projections, Re's d orbitals hold 5.07 electrons, and dxy + dx²−y² − (dxz + dyz)/2 − dz² is +0.03, with z along the axis of Vzz. These counts move charge from anions to cations, so they compare only between sites with like neighbours, and to about 0.03 electron. A positive imbalance makes Vzz more positive, but uneven p orbitals, which aren't counted, often outweigh it."]}, "run_times": {"this_property": ["r²SCAN single point with electric field gradients (16 atoms, 150 k-points, 800 eV cutoff): 24 s on 16 vCPUs (AMD EPYC).", "r²SCAN single point (16 atoms, 150 k-points): 11 s on 16 vCPUs (AMD EPYC).", "Together these used 9.3 vCPU-minutes."]}}